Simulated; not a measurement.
{"formula": "ScZrCo2", "space_group": "Fm-3m", "property": "orbital make-up of the electronic states", "method": {"name": "r²SCAN, with Löwdin's projections of the states", "program": "our DFT code", "known_error": "In our tests on 61 crystals, our DFT code and VASP agreed within 0.05 eV on a centre and 1 point on a share nine times in ten, but another choice of orbitals often changes a share by 10 to 60% of itself, and typically moves a centre by 0.1 eV, or by 0.3 for an early metal's d and 0.7 for a metal's p."}, "notes": ["Our DFT code projects the states on free atoms' orbitals, made orthogonal by Löwdin's method, and our own script averages over energy, so counts and shares are approximate.", "A shell's centre is the mean energy of the middle 80% of its filled states, over all its element's atoms, and its marks are the means around their 10% and 90% points. Its count includes its share of the bonds, so a formally empty shell has one too.", "Energies are from the Fermi level, and states are counted down to −12 eV, or −17 for Sc 3d and Zr 4d. A shell may have gaps between its marks, so its centre is a mean and needn't be a level. Weight in a distant band can pull a mark far out, and the centre too.", "Densities of states are of both spins, and are converged to about 5%, except beside narrow peaks and in dips. Those at the Fermi level are averaged over about 0.1 eV, so beside a steep edge they take in its tail.", "The rest of the states lies in shells that aren't named, such as most elements' outer s, or in no orbital, as between the atoms. Most metals' empty p shells aren't projected on, so their neighbours' counts and shares take in part of that weight.", "The d shell of Sc is wide enough to take in part of the neighbours' states, so its weight in the filled states and at the Fermi level can be too high.", "The remaining notes are on the crystal's structure and ground state.", "r²SCAN can give a metal moments that are too large, or that the real one lacks, and can choose the wrong order."], "structure": {"cell": {"a": 6.346}, "sites": [["Sc", "4a", 0, 0, 0], ["Zr", "4b", 0.5, 0.5, 0.5], ["Co", "8c", 0.25, 0.25, 0.25]], "relaxed_in": "r²SCAN", "starting_structure": "a calculated one from the Materials Project"}, "values": {"filled_shells": {"Sc 3d": {"electrons_per_atom": 1.9, "centre_eV": -1.98, "lower_mark_eV": -3.7, "upper_mark_eV": -0.7}, "Zr 4d": {"electrons_per_atom": 3.2, "centre_eV": -2.23, "lower_mark_eV": -3.8, "upper_mark_eV": -0.6}, "Co 3d": {"electrons_per_atom": 7.8, "centre_eV": -2.05, "lower_mark_eV": -3.3, "upper_mark_eV": -1.0}}, "states_at_the_fermi_level_per_eV_per_atom": 0.41, "mean_states_per_eV_per_atom_in_ranges_from_the_fermi_level": {"−1.5 to 0 eV": 1.11, "−0.3 to 0 eV": 0.42, "0 to 0.3 eV": 0.36, "0 to 1.5 eV": 0.7}, "shares_at_the_fermi_level_percent": {"Zr 4d": 35, "Co 3d": 21, "Sc 3d": 15, "the rest": 30}, "states_at_the_fermi_level_per_eV_per_atom_of_its_element": {"Sc 3d": 0.24, "Zr 4d": 0.57, "Co 3d": 0.17}}, "ground_state": {"method": "r²SCAN", "program": "our DFT code", "energy_above_hull_meV_per_atom": 0, "magnetic_order": "ferromagnetic"}, "notes_on_the_results": {"notes": ["Within 1.5 eV of the Fermi level the density of states, per eV and atom and averaged over about 0.1 eV, is highest (2.24) at −1.10 eV. Within 1.5 eV of the Fermi level it is lowest (0.34) at +0.20 eV."]}, "run_times": {"this_property": ["Our DFT code, r²SCAN single point with density of states (4 atoms, 10×10×10 k-mesh, 18×18×18 k-mesh for the density of states, spin-polarised): 38 s on 4 vCPUs (AMD EPYC)."]}}